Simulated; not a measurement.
{"formula": "Ra2In2O5", "space_group": "Ima2", "property": "doping limits", "method": {"name": "r²SCAN supercells of the charged native defects, at one k-point, corrected for their size, and set against HSE06's band edges", "program": "VASP 6.6.1, with our DFT code for the band edges and the permittivity, and pydefect 0.10.1 for the correction", "known_error": "Where two crystals' limits differed by 0.75 eV or more, the one with the lower value had reached the higher measured carrier density in 26 of 26 p-type pairs, mostly against three oxides, and 36 of 47 n-type ones, and in wide gaps the limits can be too hopeful by 0.7 eV or more."}, "notes": ["The limits are from vacancies of Ra, In and O; interstitial Ra, In and O; the antisites O on Ra, O on In, Ra on O, In on O, In on Ra and Ra on In. Net charges are in brackets, with any spin. With its electrons paired, each is taken at its usual charges, or, if it has none, at growing charges of both signs, up to one that is too great for it, and beyond 4 only as far as its ions' full charges lead. Unpaired electrons are tried where one of those states has a level for them. A listed state needn't be the defect's stable one anywhere in the gap, and at a high charge may include carriers that the host traps beside it. The supercell has 72 atoms, and its images lie 9.5 Å apart. There, at one mean-value k-point, away from Γ, VASP relaxed 108 defect structures with PBEsol, and then, with r²SCAN, each defect's best at each charge that it held. A relaxation stops, often at its first step in the second functional, once it is predicted to gain under 4 meV more in the first or 8 meV in the second, and that gain is counted. One that runs out of steps may have up to 50 meV left. The size correction (after Kumagai and Oba) uses a static permittivity of 13.5 to 16.4 by axis.", "A limit is the Fermi level at which the first of these native defects costs nothing, and says nothing of whether a dopant dissolves or is shallow.", "The remaining notes are on the crystal's structure and ground state.", "Nearly all the compounds of Ra from which the hull is built are copies of like elements' compounds, so a missing competing phase is likelier than usual.", "The gap of an oxide of Zn, Cd, In or tetravalent Sn in r²SCAN is often half the real one."], "structure": {"cell": {"a": 16.945, "b": 6.203, "c": 6.092}, "sites": [["Ra", "8c", 0.1112, 0.0101, 0], ["In", "4a", 0, 0, 0.4961], ["In", "4b", 0.25, 0.5599, 0.0163], ["O", "4b", 0.25, 0.6521, 0.3433], ["O", "8c", 0.0064, 0.7459, 0.2497], ["O", "8c", 0.1366, 0.0491, 0.4784]], "relaxed_in": "r²SCAN", "starting_structure": "a guess, made by putting other elements into another crystal's structure, with its cell estimated from like compounds, by learned potentials and a fit to DFT's volumes"}, "values": {"host_band_gap_eV": 1.89, "p_type_limit_above_valence_band_eV": 0.42, "n_type_limit_below_conduction_band_eV": -0.59, "growth_for_these_limits": "the best for each doping"}, "ground_state": {"method": "r²SCAN", "program": "our DFT code", "energy_above_hull_meV_per_atom": 10, "magnetic_order": "none"}, "notes_on_the_results": {"notes": ["Aligned by the mean electrostatic potential, HSE06's valence-band top lies 0.56 eV below r²SCAN's, and its conduction-band bottom 0.17 eV above r²SCAN's, whose gap is 1.15 eV with the supercell's settings. These values leave out spin–orbit coupling, which hardly changes the ground state's gap. The chemical potentials are bounded by the crystal's competing phases, calculated in our DFT code with r²SCAN at 0 K, and by O₂ at 1000 K and 1 bar, with free energies from CODATA and the NIST-JANAF tables. Any lower form of its own formula is ignored. These energies put the crystal 10 meV per atom above its competing phases of other formulas, which is within the functional's error, so it is taken as level with them, which narrows the chemical potentials' range or fixes them.", "p-type limit: 0.42 eV, counted from the valence-band top into the gap. With the Fermi level there, the O vacancy (2+) costs nothing. This is with chemical potentials, counted from the elements at 0 K, of −4.18 eV for Ra, −3.10 eV for In and −1.10 eV for O, in equilibrium with O₂ gas at 1000 K and 1 bar, solid Ra₃In₄O₉ (structure by analogy) and solid Ra₃In₂O₆ (structure by analogy).", "In that growth, with the Fermi level at the valence-band top, the formation energies, in the order in which the donors would pin it, are −0.84 eV for the O vacancy (2+), 0.63 eV for interstitial In (3+), 0.87 eV for Ra on O (4+), 1.17 eV for In on O (5+), 2.58 eV for In on O (4+, spin 1/2), 0.65 eV for In on Ra (+), 1.57 eV for interstitial Ra (2+), 2.89 eV for In on O (3+), 1.12 eV for the O vacancy (+, spin 1/2), 3.37 eV for Ra on O (3+, spin 1/2), 3.83 eV for Ra on O (2+), 4.34 eV for In on O (2+, spin 1/2), 3.69 eV for interstitial In (+), 3.96 eV for O on In (+, spin 1) and 5.47 eV for In on O (+). For a lower form of In on O (3+) there is only a rough estimate from PBEsol, by which it would pin the Fermi level later. Around the O vacancy (2+), its 2 nearest In (at first 2.18 Å away) move about 0.25 Å outwards.", "n-type limit: −0.59 eV, counted from the conduction-band bottom into the gap, and so inside the band. Only with the Fermi level there would interstitial O (2−) cost nothing. This is with chemical potentials, counted from the elements at 0 K, of −2.15 eV for Ra, −0.05 eV for In and −3.13 eV for O, in equilibrium with solid Ra₃In₄O₉ (structure by analogy), solid Ra₃In₂O₆ (structure by analogy) and solid RaIn₄ (structure by analogy). The limit depends on how stable solid Ra₃In₄O₉, solid Ra₃In₂O₆ and solid RaIn₄ really are, for which only a predicted structure was used.", "In that growth, with the Fermi level at the conduction-band bottom, the formation energies, in the order in which the acceptors would pin it, are 1.18 eV for interstitial O (2−), 4.37 eV for the In vacancy (3−), 5.85 eV for O on Ra (4−), 1.89 eV for Ra on In (−), 3.85 eV for the Ra vacancy (2−), 5.80 eV for In on O (3−), 10.08 eV for O on In (5−), 2.28 eV for interstitial O (−, spin 1/2), 7.15 eV for O on In (3−), 7.18 eV for O on Ra (3−, spin 1/2), 4.83 eV for the In vacancy (2−, spin 1/2), 5.03 eV for In on O (2−, spin 1/2), 5.94 eV for Ra on O (2−), 7.14 eV for O on In (2−, spin 1/2), 3.97 eV for In on O (−), 8.17 eV for O on Ra (2−), 5.83 eV for the Ra vacancy (−, spin 1/2), 8.35 eV for O on In (−) and 8.94 eV for O on Ra (−, spin 1/2). Where a defect costs more at a greater charge, by these energies it never takes that charge with the Fermi level in the gap. Interstitial O (2−) has 2 In at 2.16 to 2.19 Å and 2 Ra at 2.83 Å.", "O on Ra (2+), O on Ra (+), O on In (3+), O on In (2+) and In on Ra (2+) are left out, since each doesn't hold that charge here, and takes electrons from the valence band or from distant atoms. Interstitial In (2+), O on In (4−), Ra on O (4−), Ra on O (−), Ra on O (3−) and In on Ra (−) are left out, since each doesn't hold that charge here, and gives electrons to the conduction band or to distant atoms. Whether a defect holds a charge was tested only in PBEsol or r²SCAN, so a state that is left out might be held with the Fermi level between r²SCAN's band edge and HSE06's. Both limits lie beyond r²SCAN's own band edges, so such a state could pin the Fermi level sooner. One of the runs for In on O (2+, spin 1/2) gave no usable energy, so a cheaper form may have been missed. A hole or an electron in a wide orbital that is made of a band's own states is taken to move with that band's edge from r²SCAN to HSE06. The formation energies above include that change, which is 0.17 eV for the O vacancy (+, spin 1/2), 0.17 eV for In on O (4+, spin 1/2), 0.56 eV for the Ra vacancy (−, spin 1/2) and 0.56 eV for O on Ra (3−, spin 1/2)."]}, "run_times": {"this_property": ["Our DFT code, r²SCAN single point (18 atoms, 32 k-points): 44 s on 4 vCPUs (Intel Xeon).", "Our DFT code, HSE06 single point with band energies (18 atoms, 32 k-points, bands at 1 k-point): 2.8 min on 32 vCPUs (Intel Xeon).", "Our DFT code, r²SCAN single point with band energies (18 atoms, 64 k-points, bands at 4 k-points): 84 s on 4 vCPUs (Intel Xeon).", "Our DFT code, r²SCAN DFPT Γ-point phonons, permittivity and Born charges with their ground state (18 atoms, 75 k-points, 192-point k-mesh for the field's response in a reduced basis): 44 min on 16 vCPUs (Intel Xeon).", "pydefect, finite-size charge corrections, 143 runs: 2 to 4 s each on 4 vCPUs, summing to 6.0 min.", "Its runs, timed or not, include those on the perfect crystal, and any on an element, but not those behind its hull of competing phases."]}}